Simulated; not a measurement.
{"formula": "Ti4P3", "space_group": "I-43d", "property": "surface energy and work function", "of": {"face": "(3 1 0)", "terminations": ["P, with Ti at 0.26 Å beneath it as cut", "Ti, with TiP2 at 0.62 Å beneath it as cut"]}, "method": {"name": "r²SCAN on a slab", "program": "dft", "known_error": "In our r²SCAN tests, work functions were 0.2 eV too low on average and up to 0.7 (37 faces of 16 crystals), and five elements' mean surface energies within 21% of measurement; compounds' are untested."}, "notes": ["The surface stress is rough: in our test on one face of a metal, it went from 0.8 to 1.9 N/m with the mesh and the thickness.", "The cut breaks 27.6 Ti–P (2.45 to 2.69 Å) and 13.8 Ti–Ti (2.87 to 3.21 Å) bonds per nm², for the two new faces together.", "The slab's two sides differ, so its energy and stress are their means, and any pair of numbers is in the order of the terminations.", "The slab is bare and stoichiometric. A learned potential (PET-OMat) chose its cut and starting positions, from which r²SCAN relaxed it, with its middle held. A reconstruction may have been missed, and no other thickness was tried."], "values": {"mean_surface_energy_J_per_m2": 1.57, "work_function_eV": [4.16, 3.85], "mean_tensile_surface_stress_averaged_over_directions_N_per_m": 1.9, "outer_atoms_move_out_from_slab_middle_A": [{"P": -0.05}, {"Ti": -0.21}]}, "structure": {"cell": {"a": 7.412}, "sites": [["Ti", "16c", 0.0686, 0.0686, 0.0686], ["P", "12a", 0.375, 0, 0.25]], "relaxed_in": "r²SCAN", "starting_structure": "a measured one from the Crystallography Open Database", "slab": {"atoms": 70, "thickness_A": 11.7, "surface_cell": {"a": 7.41, "b": 12.29, "gamma": 107.5}}}, "ground_state": {"method": "r²SCAN", "program": "dft", "energy_above_hull_meV_per_atom": 39, "magnetic_order": "none"}, "notes_on_the_results": {"notes": ["Another cut of this face gives 1.59 J/m², as the mean of its two sides."]}, "run_times": {"this_property": ["The learned potential PET-OMat, first guess at the structure, which DFT may not use (14 atoms): 7 s on 4 vCPUs (Intel Xeon).", "The learned potential PET-OMat, screening and relaxations of candidate slabs, 3 runs (at most 112 atoms): from 46 s (1 face) to 1.8 min (8 faces) on 16 vCPUs, summing to 3.7 min.", "r²SCAN relaxation in a fixed cell, 8 runs (cell with vacuum): from 53 s (42 atoms, 25 k-points, 5 steps) to 4.3 min (84 atoms, 15 k-points, 5 steps) on 16 vCPUs (AMD EPYC), summing to 17 min.", "r²SCAN single point, 10 runs: from 72 s (42 atoms, 64 k-points, cell with vacuum) to 3.5 min (70 atoms, 40 k-points, cell with vacuum) on 16 vCPUs (AMD EPYC), summing to 23 min.", "r²SCAN single point, 3 runs (14 atoms): from 2.7 min (1,053 k-points) to 5.5 min (1,120 k-points) on 4 vCPUs (AMD EPYC), summing to 11 min.", "Together these used 12 vCPU-hours.", "These runs were for 8 cuts of its faces together."]}}